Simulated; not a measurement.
{"formula": "Na2HPO4", "space_group": "P2_1/c", "property": "Seebeck coefficient against doping and temperature", "of": {"carriers": "holes"}, "method": {"name": "Boltzmann equation at a constant relaxation time, on r²SCAN's bands with spin–orbit coupling", "program": "The DFT code and BoltzTraP2 26.3.1", "known_error": "In our only tests with gaps over 1 eV in r²SCAN, on three oxides and TiCoSb, whose gaps reach 2.2 eV, it fell short of all 14 measured coefficients, typically by a third. Our checks add no k-points between the lines that a note describes, so a value can occasionally be off by several times what they show, above all where many bands cross near an edge, as in a supercell."}, "notes": ["Each mass is that of one parabolic band with as many holes and the same conductivity or Seebeck coefficient.", "The values without an axis are for grains of all orientations side by side. In so low a symmetry the axes are the conductivity's principal ones, which are found anew at each doping and temperature.", "While one sign of carrier conducts, the coefficient depends on how the relaxation time changes with energy, and not on its length. The second set of values has scattering in proportion to the density of states, which in doped crystals missed measurements by more, nearly always falling short, and sometimes had the wrong sign.", "Doping only moves the Fermi level in the static crystal's bands, which is crude at 10²¹ per cm³. Phonon drag and polarons are left out, and whether the crystal can be so doped or so heated isn't calculated.", "The remaining notes are on the crystal's structure and ground state.", "The gap in r²SCAN is typically 20 to 30% too narrow, by our tests."], "caution": "Some of these results are doubtful; see the notes after them.", "values": {"net_doping_per_cm3": [1e+18, 1e+19, 1e+20, 1e+21], "seebeck_coefficient_microvolt_per_K": {"300 K": [793, 595, 397, 203], "600 K": [842, 644, 445, 246], "900 K": [869, 670, 472, 272]}, "seebeck_coefficient_with_scattering_by_density_of_states_microvolt_per_K": {"300 K": [720, 522, 326, 142], "600 K": [813, 615, 417, 221], "900 K": [861, 663, 465, 268]}, "seebeck_coefficient_by_axis_microvolt_per_K": {"best conducting": {"300 K": [787, 589, 391, 197], "600 K": [840, 641, 443, 243], "900 K": [870, 672, 473, 275]}, "second": {"300 K": [792, 594, 396, 203], "600 K": [840, 641, 443, 243], "900 K": [863, 664, 466, 266]}, "third": {"300 K": [814, 616, 418, 221], "600 K": [854, 655, 457, 257], "900 K": [877, 678, 480, 280]}}, "conductivity_over_relaxation_time_1e18_per_ohm_m_s": {"300 K": [0.0018, 0.018, 0.18, 1.6], "600 K": [0.00098, 0.0098, 0.098, 0.92], "900 K": [0.00069, 0.0069, 0.068, 0.65]}, "conductivity_over_relaxation_time_by_axis_1e18_per_ohm_m_s": {"best conducting": {"300 K": [0.0026, 0.026, 0.25, 2.2], "600 K": [0.0013, 0.013, 0.13, 1.3], "900 K": [0.00094, 0.0094, 0.093, 0.89]}, "second": {"300 K": [0.0021, 0.021, 0.2, 1.8], "600 K": [0.0011, 0.011, 0.11, 1.0], "900 K": [0.00076, 0.0076, 0.076, 0.72]}, "third": {"300 K": [0.00079, 0.0079, 0.079, 0.74], "600 K": [0.00049, 0.0049, 0.049, 0.47], "900 K": [0.00036, 0.0036, 0.036, 0.34]}}, "fermi_level_below_the_valence_band_top_eV": {"300 K": [-0.18, -0.12, -0.06, 0.0], "600 K": [-0.43, -0.31, -0.19, -0.06], "900 K": [-0.68, -0.5, -0.32, -0.14]}, "conductivity_mass_in_electron_masses": {"300 K": [16, 16, 16, 18], "600 K": [29, 29, 29, 31], "900 K": [41, 41, 41, 43]}, "seebeck_mass_in_electron_masses": {"300 K": [10, 10, 10, 9.8], "600 K": [7.4, 7.4, 7.4, 7.0], "900 K": [6.1, 6.1, 6.1, 5.9]}, "highest_power_factor_over_relaxation_time_1e10_W_per_m_K2_s": {"300 K": 6.6, "600 K": 5.5, "900 K": 4.8}, "doping_at_that_power_factor_per_cm3": {"300 K": 1e+21, "600 K": 1e+21, "900 K": 1e+21}, "seebeck_coefficient_at_that_power_factor_microvolt_per_K": {"300 K": 203, "600 K": 246, "900 K": 272}, "gap_of_these_bands_eV": 5.64}, "structure": {"cell": {"a": 5.41, "b": 6.823, "c": 10.893, "beta": 116.13}, "sites": [["Na", "2a", 0, 0, 0], ["Na", "2c", 0, 0, 0.5], ["Na", "4e", 0.392, 0.2329, 0.3909], ["H", "4e", 0.044, 0.5053, 0.2643], ["P", "4e", 0.3377, 0.7485, 0.8091], ["O", "4e", 0.2114, 0.5772, 0.8547], ["O", "4e", 0.2174, 0.5537, 0.346], ["O", "4e", 0.2369, 0.7496, 0.655], ["O", "4e", 0.3534, 0.2432, 0.1055]], "relaxed_in": "r²SCAN", "starting_structure": "a calculated one from the Materials Project"}, "ground_state": {"method": "r²SCAN", "program": "dft", "energy_above_hull_meV_per_atom": 0, "magnetic_order": "none"}, "notes_on_the_results": {"notes": ["The holes are so heavy that they may hop rather than move in bands, which the calculation assumes.", "The bands have a gap of 5.64 eV, against a gap of 5.64 eV without spin–orbit coupling.", "Within 0.3 eV of their top, the valence bands have maxima at the zone-boundary point k = (0.5, 0, 0) (one valley), at the zone-boundary point k = (0.5, 0, −0.5) (one valley, 0.03 eV lower), at the zone-boundary point k = (0, 0.5, 0) (one valley, 0.03 eV lower), at the zone-boundary point k = (0, 0.5, 0.5) (one valley, 0.11 eV lower) and further off at other points. Here k is in the reciprocal axes of the conventional cell. Valleys with a barrier of under 15 meV between them count as one. Where two bands cross, the interpolation can make the crossing look like a valley.", "The sums count the calculated bands' states within 1.2 eV of the band edges, with BoltzTraP2's limit on the Fermi function's argument (fd._FD_XMAX) set to 60. For the second set, our script finds the mean squared velocity at each energy in bins of 0.005 meV, on up to eight randomly shifted k-meshes.", "BoltzTraP2 interpolated the bands from 380 k-points that symmetry leaves distinct, and misses further points near the edges by about 1 meV. The crystal's lattice planes lie up to 9.8 Å apart, so each k-point near a band edge was put on a line of 12 across the zone, at right angles to those planes. As a check, the sums were repeated with lines of half as many, and with a Fourier series that is smoother from one line to the next, each time with other random shifts. That changes the given tables of Seebeck coefficients and conductivities by 2% or less, with a coefficient's size taken as at least 86 μV/K and at most 500.", "The highest power factor is sought among the dopings of 10¹⁷ to 10²¹ per cm³ that give the coefficient the carriers' own sign, and leave the Fermi level within 0.5 eV of the gap. At 300, 600 and 900 K it is still rising at one of those limits."]}, "run_times": {"this_property": ["r²SCAN+SOC single point with band energies, 3 runs (32 atoms, 30 k-points): from 29 s (bands at 35 k-points) to 59 s (bands at 86 k-points) on 16 vCPUs (AMD EPYC), summing to 2.0 min.", "r²SCAN+SOC single point with band energies, 2 runs (32 atoms, 30 k-points): 2.7 min (bands at 132 k-points) and 3.7 min (bands at 133 k-points) on 16 vCPUs (Intel Xeon).", "BoltzTraP2, band interpolation and Boltzmann transport, 3 runs (32 atoms, 14 bands): from 16 s to 18 s (both of those: 380 irreducible k-points) on 4 vCPUs (AMD EPYC), summing to 51 s.", "BoltzTraP2, band interpolation and search for valleys (32 atoms, 14 bands, 121 irreducible k-points): 3 s on 4 vCPUs (AMD EPYC).", "Together these used 2.3 vCPU-hours."]}}